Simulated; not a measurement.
{"formula": "Rb2Hg7", "space_group": "P-3m1", "property": "plasma frequency and Fermi velocity", "method": {"name": "r²SCAN", "program": "The DFT code and BoltzTraP2 26.3.1", "known_error": "In our tests on 28 metals, its plasma frequencies missed the measured ones by 13% in the median and were mostly too high, most of all in the magnets Fe and FeSn, at 1.7 and 2.6 times the measured."}, "notes": ["BoltzTraP2 interpolated the bands from 252 irreducible k-points. The sums over the Fermi surface are at 300 K, without spin–orbit coupling. The plasma frequency is Drude's, unscreened. All electrons are taken to have one mean free path λ, which isn't calculated. Correlations that make electrons heavier are left out."], "structure": {"cell": {"a": 7.043, "c": 6.574}, "sites": [["Rb", "2d", "1/3", "2/3", 0.155], ["Hg", "1a", 0, 0, 0], ["Hg", "6i", 0.1801, 0.8199, 0.6643]], "relaxed_in": "r²SCAN", "starting_structure": "a calculated one from the Materials Project"}, "values": {"plasma_frequency_eV": 3.52, "rms_fermi_velocity_1e5_m_per_s": 6.94, "resistivity_times_mean_free_path_1e-16_ohm_m2": 28.8, "lowest_plasma_frequency_eV": 3.5, "highest_plasma_frequency_eV": 3.54, "resistivity_times_mean_free_path_along_best_axis_1e-16_ohm_m2": 27.1, "resistivity_times_mean_free_path_along_worst_axis_1e-16_ohm_m2": 29.7}, "ground_state": {"method": "r²SCAN", "program": "dft", "energy_above_hull_meV_per_atom": 0, "magnetic_order": "none"}, "notes_on_the_results": {"notes": ["The plasma frequency is 3.50 eV in the ab plane and 3.54 along c, with a root mean square of 3.52. On their own k-mesh, these sums have 0.31 states per eV and atom at the Fermi level.", "The resistivity times λ is 29.7 × 10⁻¹⁶ Ω m² in the ab plane and 27.1 along c, with a harmonic mean of 28.8."]}, "run_times": {"this_property": ["r²SCAN single point with band energies (9 atoms, 180 k-points, bands at 42 k-points): 17 s on 4 vCPUs (AMD EPYC).", "r²SCAN single point with band energies, 4 runs (9 atoms, 180 k-points): from 14 s (bands at 100 k-points) to 18 s (bands at 320 k-points) on 16 vCPUs (AMD EPYC), summing to 63 s.", "BoltzTraP2, band interpolation and Boltzmann transport, 3 runs (9 atoms): from 5 s (5 bands, 100 irreducible k-points) to 7 s (5 bands, 252 irreducible k-points) on 4 vCPUs (AMD EPYC), summing to 18 s.", "Together these used 19 vCPU-minutes."]}}